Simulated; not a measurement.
{"formula": "Na3CeAc2Se6", "space_group": "C2/m", "property": "magnetic ordering temperature, exchange couplings and magnons", "method": {"name": "r²SCAN+rVV10 fit to collinear orders' energies, with a classical Monte Carlo", "program": "The DFT code and UppASD 6.0.2", "known_error": "Our tests had too few crystals with such spins to give its error."}, "notes": ["These values belong to the calculated collinear order, which may well not be the real one, and another order would have others.", "The couplings are from the energies of collinear orders, with the relaxed crystal held. 10 runs were made, in cells of up to 24 atoms. The k-meshes have 15 to 24 points.", "The Curie–Weiss temperature is much rougher than an ordering temperature, and can have the wrong sign where couplings compete.", "With the same couplings, quantum spins S would have mean-field and Curie–Weiss temperatures (S + 1)/S times as large as these classical ones.", "The remaining notes are on the crystal's structure and ground state.", "r²SCAN leaves the 4f electron of trivalent Ce at the Fermi level, which can make an insulator a metal. A partly filled 4f shell has several states in r²SCAN, and a calculation can end in one that is up to 0.1 eV per atom above the lowest.", "r²SCAN+rVV10 can choose the wrong magnetic order, or give one to a crystal that really has none."], "caution": "Some of these results are doubtful; see the notes after them.", "values": {"neel_temperature_K": null}, "structure": {"cell": {"a": 18.769, "b": 4.423, "c": 8.568, "beta": 100.43}, "sites": [["Na", "2a", 0, 0, 0], ["Na", "4i", 0.335, 0, 0.6676], ["Ce", "2c", 0, 0, 0.5], ["Ac", "4i", 0.3342, 0, 0.1707], ["Se", "4i", 0.1625, 0, 0.5768], ["Se", "4i", 0.1662, 0, 0.0828], ["Se", "4i", 0.5007, 0, 0.2622]], "relaxed_in": "r²SCAN+rVV10", "starting_structure": "a calculated one from the Alexandria database"}, "ground_state": {"method": "r²SCAN+rVV10", "program": "dft", "energy_above_hull_meV_per_atom": 5, "magnetic_order": "antiferromagnetic", "kind_of_order_is_decided_in_this_method": false}, "notes_on_the_results": {"notes": ["Because of the f moments of Ce, none of the figures below is given as a value.", "They are fitted to E = −Σ J e·e over pairs of unit vectors, so a positive J favours parallel spins. There are 3 couplings, out to 9.6 Å, which take in those of longer bonds. The fit has no separate term for one bond within that reach, at 8.85 Å, so its coupling is either missing or taken in by others. The model lacks a coupling between spins two steps apart along a row of neighbours, at 8.8 Å, which no order in a merely doubled cell can show. The fit misses the energies by 0.00 meV per spin, where those energies span 0.33 meV per spin. The spins are Ce 1.0 μB, by the orders' net moments. Spin–orbit coupling is left out, and the functional describes the f moments of Ce badly, so what follows may be far from the truth.", "The chief couplings in meV, each with the first atom's number of such neighbours and how their spins lie: Ce–Ce −0.15 (2 at 4.42 Å, opposed), −0.01 (2 at 8.57 Å, opposed), 0.00 (4 at 9.64 Å, half opposed).", "All of one atom's couplings add up to: Ce +0.33 meV. In such a sum each counts as positive where it favours this order. In the model, parallel spins lie 0.33 meV per spin above this order, with the structure held.", "In the model this order is stable against every small turn, so no spiral, canting or other order lies lower. But the coupling that the model lacks, two steps along a row, can turn such an order into a spiral, and usually lowers the ordering temperature. So a spiral isn't ruled out for the crystal.", "In a classical Monte Carlo (UppASD) it orders at 0.24 K, against 1.3 K in mean field. In one direction the order has next to no stiffness, so the Monte Carlo's figure depends much on the shape of the sample that was simulated, and isn't given as a value. The Curie–Weiss temperature is −1.3 K for these classical spins.", "Magnons, by UppASD's linear spin-wave theory without anisotropy: their band is 0.67 meV wide, and long waves travel at 0.43 km/s in the fastest direction. The long waves' speed in the slowest direction couldn't be settled.", "The remaining notes are on the crystal's structure and ground state.", "The magnetic order is undecided, since the lowest states are too close to rank with confidence.", "The gap depends on the order: in r²SCAN+rVV10 and on the same k-points, another state, with a net moment of 1.0 μB per formula unit, has a gap that is 0.07 eV narrower.", "Beside the open 4f shell of trivalent Ce, the gap in r²SCAN+rVV10 usually opens at the 4f levels, and one of this size was typically a third of HSE06's in our tests."]}, "run_times": {"this_property": ["r²SCAN+rVV10 single point, 10 runs (24 atoms, spin-polarised): from 52 s (24 k-points) to 2.6 min (18 k-points) on 16 vCPUs, summing to 16 min.", "UppASD, classical Heisenberg Monte Carlo temperature scan with the model's ground state and spin waves (2 spins and 8 couplings per cell, supercells of some thousands of spins): 27 s on 16 vCPUs (Intel Xeon).", "Together these used 4.4 vCPU-hours."]}}